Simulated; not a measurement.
{"formula": "Tl2InCrCl6", "space_group": "R-3", "property": "refractive index and optical absorption", "method": {"name": "r²SCAN+U+rVV10 by independent particles, moved to HSE06's gap, without excitons, local fields, phonons or spin–orbit coupling", "program": "dft", "known_error": "We have no test on magnets, and in our tests on 54 other crystals with direct gaps over 1.2 eV, it missed the refractive index measured below the gap by 3% on average."}, "notes": ["In a magnet one shift for all transitions is crude, and those within an ion's own shell, which colour many such crystals, are missing. If p, d or f levels of Tl form a band edge, spin–orbit coupling mixes them, which can brighten a weak or forbidden transition, though not one that parity forbids, and can shrink the spread between polarisations.", "The onsets share the error of HSE06's gap. In our tests on 44 magnetic insulators of 3d metals, HSE06 missed the measured gap, mostly an edge of absorption, by 0.7 eV on average, and was usually too wide.", "The remaining notes are on the crystal's structure and ground state.", "In our tests on five chlorides and bromides, the gap in r²SCAN with a U was up to 1.5 eV too narrow.", "r²SCAN+U+rVV10 can choose the wrong magnetic order, or give one to a crystal that really has none."], "caution": "Some of these results are doubtful; see the notes after them.", "values": {"refractive_index_at_long_wavelengths": 2.2, "electronic_permittivity": 4.82, "refractive_index_at_589_nm": 2.49, "refractive_index_at_589_nm_by_polarisation": {"across c": 2.52, "along c": 2.43}, "birefringence_at_long_wavelengths": 0.037, "birefringence_at_589_nm": 0.12, "abbe_number": null, "onset_of_direct_absorption_at_1_per_μm_eV": 2.39, "onset_above_band_gap_eV": 0.02, "onset_of_direct_absorption_at_10_per_μm_eV": 2.5, "direct_absorption_at_589_nm_per_μm": 0, "efficiency_of_an_ideal_solar_cell_0.5_μm_thick_by_direct_absorption_percent": 12.6}, "structure": {"cell": {"a": 7.703, "c": 15.923}, "sites": [["Tl", "6c", 0, 0, 0.2503], ["In", "3a", 0, 0, 0], ["Cr", "3b", 0, 0, 0.5], ["Cl", "18f", 0.0515, 0.2725, 0.5854]], "relaxed_in": "r²SCAN+U+rVV10 (U = 1 eV on Cr)", "starting_structure": "a calculated one from the Alexandria database"}, "ground_state": {"method": "r²SCAN+U+rVV10", "program": "dft", "energy_above_hull_meV_per_atom": 49, "magnetic_order": "antiferromagnetic"}, "notes_on_the_results": {"notes": ["Every transition is moved up by 0.74 eV, which makes the least direct gap 2.37 eV, as in HSE06. That is also its band gap.", "The transition across r²SCAN+U+rVV10's least direct gap is weak: its Kane energy 2|p|²/m is 0.83 eV, as a mean over polarisations (1.2 across c and 0.09 along c). The first transition at that point whose mean Kane energy is 1 eV or more lies 2.01 eV higher.", "Some polarisation reaches 1 per μm at 2.37 eV, and at 2.50 eV all of them do, a spread of 0.12 eV. By axis, it is first reached at 2.38 eV across c and 2.45 eV along c.", "Up to 9 eV, the mean ε₂, smoothed by 0.1 eV, has peaks of 6.5 at 2.7 eV, 3.5 at 4.1 eV and 6.8 at 6.3 eV.", "The mean index rises by 0.8191 from 656 to 486 nm, for an Abbe number of 1.8, which doesn't count, since the crystal absorbs at or near those wavelengths.", "Sunlight (AM1.5G) offers 8.0 mA/cm² above the band gap of 2.37 eV, of which a film 500 nm thick on a mirror, with no reflection at its front, absorbs 6.6. With only the radiative loss of a perfect absorber with that gap, a film's efficiency would be 12.6%.", "The order of its spins splits polarisations that the given structure makes alike, so the spread of the onsets is unsure, and the birefringence may owe something to that order."]}, "run_times": {"this_property": ["HSE06 single point with band energies (20 atoms, 18 k-points, bands at 6 k-points, spin-polarised): 53 s on 32 vCPUs (Intel Xeon).", "r²SCAN+U+rVV10 single point with independent-particle optics (20 atoms, 108 k-points, 203 bands, k·p interpolation between the k-points, spin-polarised): 4.4 min on 16 vCPUs (Intel Xeon).", "r²SCAN+U+rVV10 single point with independent-particle optics (20 atoms, 108 k-points, 1 k-point for the optics, 47 empty bands, spin-polarised): 2.0 min on 16 vCPUs (Intel Xeon).", "Together these used 2.2 vCPU-hours."]}}